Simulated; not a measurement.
{"formula": "V6SnAs", "space_group": "Pm-3", "property": "Bader charges", "method": {"name": "r²SCAN, with Bader's analysis of the density", "program": "our DFT code", "known_error": "In our tests on over 100 crystals, our DFT code's and VASP's mean charges of an element differed by 0.01 e in the median, and by about 0.3 e at most, in perchlorates, where our DFT code's match a calculation with all the electrons."}, "notes": ["A Bader charge is not an oxidation state: in a salt it's usually smaller, and in an alloy it also counts how the atoms share the space.", "Our own script averages the atoms' charges, and gives any maximum of the density on a bond between two like atoms of a non-metal or metalloid to those atoms.", "Electrons between the atoms, as in an electride, count as an atom's unless the density has a maximum there.", "The values leave out spin–orbit coupling."], "structure": {"cell": {"a": 4.824}, "sites": [["V", "6f", 0.2618, 0, 0.5], ["Sn", "1a", 0, 0, 0], ["As", "1b", 0.5, 0.5, 0.5]], "relaxed_in": "r²SCAN", "starting_structure": "a calculated one from the Open Quantum Materials Database"}, "values": {"mean_charges_e": {"V": 0.45, "Sn": -1.26, "As": -1.44}, "mean_basin_volumes_Å3": {"V": 12.0, "Sn": 21.1, "As": 19.1}}, "ground_state": {"method": "r²SCAN", "program": "our DFT code", "energy_above_hull_meV_per_atom": 38, "magnetic_order": "none"}, "run_times": {"this_property": ["Our DFT code, r²SCAN single point with Bader charges (8 atoms, 864 k-points): 18 s on 4 vCPUs (AMD EPYC)."]}}